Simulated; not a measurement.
{"material": "amorphous Ga₀.₈Sc₀.₂O₁.₀₉N₀.₂₇ on GaN", "family": "amorphous insulators on GaN and silicon carbide", "design": {"channel": "GaN", "host": "Ga", "guest": "Sc", "share": 0.2, "nitrogen": 0.2}, "what": "one periodic stack of amorphous Ga₀.₈Sc₀.₂O₁.₀₉N₀.₂₇ and GaN(0001), with two interfaces", "formula": "Ga164Sc11H18N137O66", "method": "Quenched from the melt with the learned potential PET-MAD, and partly relaxed in r²SCAN with the channel's inner planes held. The barriers use this stack's line-up, HSE06 edges for the channel, and dielectric-dependent PBE0 edges for the vibrating glass. The channel is two mirrored halves, whose backs are capped with hydrogen and face each other across a gap.", "check_against_measurements": {"summary": "Barriers for holes were compared with 18 photoemission values from three groups, mostly of simple oxides on GaN. A change of insulator within one group's values was 0.63 eV off, against 1.03 eV for predicting no change, but among the metal oxides alone it was hardly better than predicting no change. Barriers for electrons failed the same check (1.6 eV off, no better than no change), and oxynitrides, the interface's own dipole and the other properties are unchecked.", "properties": {"barrier for holes": {"bar": "missed, with an error in a change of 0.63 eV, where 0.5 was allowed and predicting no change gives 1.03", "least_change_taken_as_resolved": "0.65 eV"}}, "failed": {"barrier for electrons": "an error in a change of 1.63 eV, against a bar of 0.50 and 1.60 for predicting no change"}}, "known_limit": "Against 12 measured cases on GaN and SiC, ten of this method's conduction edges were within about 0.8 eV, as often high as low. MgO's was about 3 eV too low, and that of an oxide of Al and Ti 1.5 eV too high. So a change in the barrier for electrons between insulators was no better than predicting none.", "caveats": ["By our own rule, a cell is partly crystallised if its cations' strongest Bragg peak is over half a perfect crystal's. Glassy ones have 0.15 to 0.4 of it, and some lie between.", "The hybrid's gaps of these glasses can miss those of real films by about 2 eV either way. Silica's is 9.9 eV against a measured 8.9 (Afanas'ev and Stesmans, 2000), and MgO's barriers on GaN are 2.3 eV for holes and 0.1 for electrons, against a measured 1.2 and 2.8 (Supardan and colleagues, 2019)."], "against_photoemission": "This very pair wasn't compared. In the check's Ga₂O₃ on GaN, the insulator's conduction edge over the channel's valence edge is 0.38 eV below one group's measured value, and the barrier for holes is within 0.1 eV of one group's measured value. Nitrogen moves the valence edge, and this design may miss by another amount.", "quench_ps": 13.8, "partly_crystallised": false, "strongest_bragg_peak_of_the_cations": 0.279, "barriers_ev": {"electrons": 0.51, "holes": 0.427}, "r2scan_gap_at_one_k_point_ev": 1.719, "largest_force_left_ev_angstrom": 0.063, "structure_from_learned_potential": {"lattice_angstrom": [[9.567, 5.524, 0.0], [-9.567, 5.524, 0.0], [0.0, 0.0, 46.7]], "sites_fractional": [["Ga", 0.9938, 0.5024, 0.5991], ["Ga", 0.1602, 0.8353, 0.5995], ["Ga", 0.9896, 0.0021, 0.6016], ["Ga", 0.1642, 0.3344, 0.5981], ["Ga", 0.3273, 0.6666, 0.6008], ["Ga", 0.3274, 0.1673, 0.6031], ["Ga", 0.493, 0.4998, 0.601], ["Ga", 0.6615, 0.8325, 0.6004], ["Ga", 0.4931, 0.9963, 0.6], ["Ga", 0.6558, 0.33, 0.6018], ["Ga", 0.8274, 0.668, 0.6003], ["Ga", 0.8257, 0.1681, 0.6003], ["N", 0.1619, 0.6679, 0.5871], ["N", 0.3279, 0.0002, 0.5876], ["N", 0.1604, 0.1649, 0.5872], ["N", 0.3306, 0.5036, 0.5863], ["N", 0.4937, 0.8299, 0.5869], ["N", 0.4928, 0.3344, 0.5871], ["N", 0.6615, 0.6658, 0.5872], ["N", 0.8239, 0.0011, 0.5865], ["N", 0.6587, 0.1654, 0.5866], ["N", 0.8263, 0.5001, 0.5875], ["N", 0.9936, 0.8344, 0.587], ["N", 0.9943, 0.3352, 0.5866], ["Ga", 0.1666, 0.6669, 0.545], ["Ga", 0.3331, 0.0009, 0.5455], ["Ga", 0.1663, 0.1657, 0.5455], ["Ga", 0.3338, 0.501, 0.5448], ["Ga", 0.4995, 0.833, 0.5451], ["Ga", 0.499, 0.3332, 0.5457], ["Ga", 0.6659, 0.6664, 0.5452], ["Ga", 0.8325, 0.0002, 0.5451], ["Ga", 0.6659, 0.1667, 0.5452], ["Ga", 0.8317, 0.4996, 0.5453], ["Ga", 0.999, 0.8337, 0.5452], ["Ga", 0.9989, 0.3331, 0.5448], ["N", 0.0, 0.5, 0.5315], ["N", 0.1667, 0.8333, 0.5315], ["N", 0.0, 0.0, 0.5315], ["N", 0.1667, 0.3333, 0.5315], ["N", 0.3333, 0.6667, 0.5315], ["N", 0.3333, 0.1667, 0.5315], ["N", 0.5, 0.5, 0.5315], ["N", 0.6667, 0.8333, 0.5315], ["N", 0.5, 0.0, 0.5315], ["N", 0.6667, 0.3333, 0.5315], ["N", 0.8333, 0.6667, 0.5315], ["N", 0.8333, 0.1667, 0.5315], ["Ga", 0.0, 0.5, 0.4896], ["Ga", 0.1667, 0.8333, 0.4896], ["Ga", 0.0, 0.0, 0.4896], ["Ga", 0.1667, 0.3333, 0.4896], ["Ga", 0.3333, 0.6667, 0.4896], ["Ga", 0.3333, 0.1667, 0.4896], ["Ga", 0.5, 0.5, 0.4896], ["Ga", 0.6667, 0.8333, 0.4896], ["Ga", 0.5, 0.0, 0.4896], ["Ga", 0.6667, 0.3333, 0.4896], ["Ga", 0.8333, 0.6667, 0.4896], ["Ga", 0.8333, 0.1667, 0.4896], ["N", 0.1667, 0.6667, 0.4759], ["N", 0.3333, 1.0, 0.4759], ["N", 0.1667, 0.1667, 0.4759], ["N", 0.3333, 0.5, 0.4759], ["N", 0.5, 0.8333, 0.4759], ["N", 0.5, 0.3333, 0.4759], ["N", 0.6667, 0.6667, 0.4759], ["N", 0.8333, 1.0, 0.4759], ["N", 0.6667, 0.1667, 0.4759], ["N", 0.8333, 0.5, 0.4759], ["N", 0.0, 0.8333, 0.4759], ["N", 1.0, 0.3333, 0.4759], ["Ga", 0.1667, 0.6667, 0.434], ["Ga", 0.3333, 1.0, 0.434], ["Ga", 0.1667, 0.1667, 0.434], ["Ga", 0.3333, 0.5, 0.434], ["Ga", 0.5, 0.8333, 0.434], ["Ga", 0.5, 0.3333, 0.434], ["Ga", 0.6667, 0.6667, 0.434], ["Ga", 0.8333, 1.0, 0.434], ["Ga", 0.6667, 0.1667, 0.434], ["Ga", 0.8333, 0.5, 0.434], ["Ga", 0.0, 0.8333, 0.434], ["Ga", 1.0, 0.3333, 0.434], ["N", 0.0, 0.5, 0.4203], ["N", 0.1667, 0.8333, 0.4203], ["N", 0.0, 0.0, 0.4203], ["N", 0.1667, 0.3333, 0.4203], ["N", 0.3333, 0.6667, 0.4203], ["N", 0.3333, 0.1667, 0.4203], ["N", 0.5, 0.5, 0.4203], ["N", 0.6667, 0.8333, 0.4203], ["N", 0.5, 0.0, 0.4203], ["N", 0.6667, 0.3333, 0.4203], ["N", 0.8333, 0.6667, 0.4203], ["N", 0.8333, 0.1667, 0.4203], ["Ga", 0.0, 0.5, 0.3783], ["Ga", 0.1667, 0.8333, 0.3783], ["Ga", 0.0, 0.0, 0.3783], ["Ga", 0.1667, 0.3333, 0.3783], ["Ga", 0.3333, 0.6667, 0.3783], ["Ga", 0.3333, 0.1667, 0.3783], ["Ga", 0.5, 0.5, 0.3783], ["Ga", 0.6667, 0.8333, 0.3783], ["Ga", 0.5, 0.0, 0.3783], ["Ga", 0.6667, 0.3333, 0.3783], ["Ga", 0.8333, 0.6667, 0.3783], ["Ga", 0.8333, 0.1667, 0.3783], ["N", 0.1667, 0.6667, 0.3646], ["N", 0.3333, 1.0, 0.3646], ["N", 0.1667, 0.1667, 0.3646], ["N", 0.3333, 0.5, 0.3646], ["N", 0.5, 0.8333, 0.3646], ["N", 0.5, 0.3333, 0.3646], ["N", 0.6667, 0.6667, 0.3646], ["N", 0.8333, 1.0, 0.3646], ["N", 0.6667, 0.1667, 0.3646], ["N", 0.8333, 0.5, 0.3646], ["N", 0.0, 0.8333, 0.3646], ["N", 1.0, 0.3333, 0.3646], ["H", 0.3333, 1.0, 0.3428], ["H", 0.1667, 0.1667, 0.3428], ["H", 0.3333, 0.5, 0.3428], ["H", 0.5, 0.8333, 0.3428], ["H", 0.6667, 0.6667, 0.3428], ["H", 0.6667, 0.1667, 0.3428], ["H", 0.8333, 0.5, 0.3428], ["H", 0.0, 0.8333, 0.3428], ["H", 1.0, 0.3333, 0.3428], ["Ga", 0.0051, 0.4976, 0.0024], ["Ga", 0.172, 0.8335, 0.0026], ["Ga", 0.0053, 0.0024, 0.9992], ["Ga", 0.1705, 0.3343, 0.9973], ["Ga", 0.3397, 0.6656, 0.0033], ["Ga", 0.3387, 0.1669, 0.0005], ["Ga", 0.5074, 0.5031, 0.9991], ["Ga", 0.6763, 0.8312, 0.9988], ["Ga", 0.5072, 0.9979, 0.0004], ["Ga", 0.6704, 0.3309, 0.0007], ["Ga", 0.8403, 0.6684, 0.9989], ["Ga", 0.8374, 0.1664, 0.0004], ["N", 0.1711, 0.6659, 0.0154], ["N", 0.3411, 0.0012, 0.0135], ["N", 0.1714, 0.167, 0.013], ["N", 0.3371, 0.4966, 0.0136], ["N", 0.5097, 0.833, 0.0141], ["N", 0.5045, 0.3332, 0.0138], ["N", 0.6747, 0.6677, 0.014], ["N", 0.8382, 0.0002, 0.0129], ["N", 0.6714, 0.1658, 0.0142], ["N", 0.837, 0.5002, 0.0129], ["N", 0.0043, 0.8359, 0.0136], ["N", 0.0034, 0.3301, 0.0143], ["Ga", 0.1672, 0.6664, 0.0566], ["Ga", 0.3349, 0.0009, 0.0557], ["Ga", 0.167, 0.1671, 0.055], ["Ga", 0.3335, 0.4982, 0.0554], ["Ga", 0.5021, 0.8337, 0.0558], ["Ga", 0.5005, 0.3337, 0.0555], ["Ga", 0.6675, 0.6668, 0.0553], ["Ga", 0.8338, 0.9997, 0.0552], ["Ga", 0.6675, 0.1667, 0.0558], ["Ga", 0.8334, 0.5005, 0.0554], ["Ga", 0.9997, 0.8338, 0.0555], ["Ga", 0.0009, 0.3324, 0.0557], ["N", 0.0, 0.5, 0.0693], ["N", 0.1667, 0.8333, 0.0693], ["N", 0.0, 0.0, 0.0693], ["N", 0.1667, 0.3333, 0.0693], ["N", 0.3333, 0.6667, 0.0693], ["N", 0.3333, 0.1667, 0.0693], ["N", 0.5, 0.5, 0.0693], ["N", 0.6667, 0.8333, 0.0693], ["N", 0.5, 0.0, 0.0693], ["N", 0.6667, 0.3333, 0.0693], ["N", 0.8333, 0.6667, 0.0693], ["N", 0.8333, 0.1667, 0.0693], ["Ga", 0.0, 0.5, 0.1112], ["Ga", 0.1667, 0.8333, 0.1112], ["Ga", 0.0, 0.0, 0.1112], ["Ga", 0.1667, 0.3333, 0.1112], ["Ga", 0.3333, 0.6667, 0.1112], ["Ga", 0.3333, 0.1667, 0.1112], ["Ga", 0.5, 0.5, 0.1112], ["Ga", 0.6667, 0.8333, 0.1112], ["Ga", 0.5, 0.0, 0.1112], ["Ga", 0.6667, 0.3333, 0.1112], ["Ga", 0.8333, 0.6667, 0.1112], ["Ga", 0.8333, 0.1667, 0.1112], ["N", 0.1667, 0.6667, 0.1249], ["N", 0.3333, 1.0, 0.1249], ["N", 0.1667, 0.1667, 0.1249], ["N", 0.3333, 0.5, 0.1249], ["N", 0.5, 0.8333, 0.1249], ["N", 0.5, 0.3333, 0.1249], ["N", 0.6667, 0.6667, 0.1249], ["N", 0.8333, 1.0, 0.1249], ["N", 0.6667, 0.1667, 0.1249], ["N", 0.8333, 0.5, 0.1249], ["N", 0.0, 0.8333, 0.1249], ["N", 1.0, 0.3333, 0.1249], ["Ga", 0.1667, 0.6667, 0.1668], ["Ga", 0.3333, 1.0, 0.1668], ["Ga", 0.1667, 0.1667, 0.1668], ["Ga", 0.3333, 0.5, 0.1668], ["Ga", 0.5, 0.8333, 0.1668], ["Ga", 0.5, 0.3333, 0.1668], ["Ga", 0.6667, 0.6667, 0.1668], ["Ga", 0.8333, 1.0, 0.1668], ["Ga", 0.6667, 0.1667, 0.1668], ["Ga", 0.8333, 0.5, 0.1668], ["Ga", 0.0, 0.8333, 0.1668], ["Ga", 1.0, 0.3333, 0.1668], ["N", 0.0, 0.5, 0.1805], ["N", 0.1667, 0.8333, 0.1805], ["N", 0.0, 0.0, 0.1805], ["N", 0.1667, 0.3333, 0.1805], ["N", 0.3333, 0.6667, 0.1805], ["N", 0.3333, 0.1667, 0.1805], ["N", 0.5, 0.5, 0.1805], ["N", 0.6667, 0.8333, 0.1805], ["N", 0.5, 0.0, 0.1805], ["N", 0.6667, 0.3333, 0.1805], ["N", 0.8333, 0.6667, 0.1805], ["N", 0.8333, 0.1667, 0.1805], ["Ga", 0.0, 0.5, 0.2225], ["Ga", 0.1667, 0.8333, 0.2225], ["Ga", 0.0, 0.0, 0.2225], ["Ga", 0.1667, 0.3333, 0.2225], ["Ga", 0.3333, 0.6667, 0.2225], ["Ga", 0.3333, 0.1667, 0.2225], ["Ga", 0.5, 0.5, 0.2225], ["Ga", 0.6667, 0.8333, 0.2225], ["Ga", 0.5, 0.0, 0.2225], ["Ga", 0.6667, 0.3333, 0.2225], ["Ga", 0.8333, 0.6667, 0.2225], ["Ga", 0.8333, 0.1667, 0.2225], ["N", 0.1667, 0.6667, 0.2362], ["N", 0.3333, 1.0, 0.2362], ["N", 0.1667, 0.1667, 0.2362], ["N", 0.3333, 0.5, 0.2362], ["N", 0.5, 0.8333, 0.2362], ["N", 0.5, 0.3333, 0.2362], ["N", 0.6667, 0.6667, 0.2362], ["N", 0.8333, 1.0, 0.2362], ["N", 0.6667, 0.1667, 0.2362], ["N", 0.8333, 0.5, 0.2362], ["N", 0.0, 0.8333, 0.2362], ["N", 1.0, 0.3333, 0.2362], ["H", 0.3333, 1.0, 0.258], ["H", 0.1667, 0.1667, 0.258], ["H", 0.3333, 0.5, 0.258], ["H", 0.5, 0.8333, 0.258], ["H", 0.6667, 0.6667, 0.258], ["H", 0.6667, 0.1667, 0.258], ["H", 0.8333, 0.5, 0.258], ["H", 0.0, 0.8333, 0.258], ["H", 1.0, 0.3333, 0.258], ["N", 0.4375, 0.117, 0.8593], ["O", 0.7967, 0.622, 0.7458], ["Ga", 0.5148, 0.8225, 0.9453], ["O", 0.075, 0.3317, 0.7384], ["Ga", 0.6046, 0.1282, 0.7876], ["Ga", 0.2548, 0.7893, 0.7279], ["O", 0.6997, 0.3236, 0.7943], ["O", 0.4843, 0.5178, 0.641], ["O", 0.9469, 0.8864, 0.9087], ["O", 0.9119, 0.3131, 0.9099], ["Ga", 0.1595, 0.6788, 0.6576], ["Ga", 0.5123, 0.5831, 0.8331], ["Ga", 0.9514, 0.3688, 0.7161], ["O", 0.6706, 0.9987, 0.681], ["O", 0.8562, 0.688, 0.9586], ["Ga", 0.7864, 0.9678, 0.7662], ["O", 0.0643, 0.42, 0.7945], ["Ga", 0.0379, 0.0394, 0.8241], ["Ga", 0.6304, 0.1677, 0.8681], ["Ga", 0.4008, 0.2464, 0.8393], ["N", 0.7563, 0.0841, 0.7946], ["Ga", 0.641, 0.4514, 0.8829], ["O", 0.3675, 0.2431, 0.798], ["Ga", 0.3606, 0.778, 0.7885], ["Ga", 0.4792, 0.6027, 0.7765], ["Ga", 0.9327, 0.3969, 0.8753], ["O", 0.4325, 0.7848, 0.9112], ["Ga", 0.1679, 0.4894, 0.7602], ["N", 0.3144, 0.6841, 0.7515], ["N", 0.1196, 0.806, 0.751], ["N", 0.4568, 0.9624, 0.8049], ["O", 0.5934, 0.5513, 0.796], ["Sc", 0.0332, 0.7955, 0.933], ["Ga", 0.6829, 0.65, 0.942], ["O", 0.0323, 0.4961, 0.9633], ["O", 0.4562, 0.6806, 0.6864], ["O", 0.2188, 0.9128, 0.9031], ["O", 0.7864, 0.2307, 0.7345], ["Ga", 0.927, 0.2434, 0.8076], ["O", 0.7359, 0.9221, 0.9011], ["O", 0.0835, 0.9337, 0.7997], ["O", 0.1688, 0.8142, 0.9636], ["O", 0.1446, 0.6799, 0.6963], ["Ga", 0.675, 0.1601, 0.9421], ["O", 0.6018, 0.7325, 0.8604], ["O", 0.6433, 0.8119, 0.6408], ["Ga", 0.4877, 0.7579, 0.7243], ["Ga", 0.8449, 0.9457, 0.9341], ["Ga", 0.5092, 0.8407, 0.6623], ["O", 0.3168, 0.6832, 0.642], ["Sc", 0.7927, 0.484, 0.6634], ["Sc", 0.3926, 0.1063, 0.9048], ["O", 0.3165, 0.3353, 0.6911], ["Sc", 0.6047, 0.0707, 0.7181], ["Ga", 0.2006, 0.7461, 0.8829], ["Ga", 0.4157, 0.2351, 0.7584], ["O", 0.1585, 0.8513, 0.8508], ["Ga", 0.6139, 0.9187, 0.8177], ["N", 0.6494, 0.318, 0.6417], ["Ga", 0.3545, 0.9422, 0.8389], ["O", 0.0802, 0.3783, 0.6871], ["O", 0.7244, 0.7545, 0.6972], ["N", 0.4844, 0.7234, 0.8069], ["Ga", 0.6367, 0.5661, 0.7209], ["O", 0.0579, 0.1798, 0.8008], ["O", 0.9983, 0.512, 0.6416], ["O", 0.9786, 0.3191, 0.844], ["O", 0.6376, 0.9225, 0.7419], ["O", 0.5378, 0.993, 0.961], ["Ga", 0.649, 0.6624, 0.6611], ["N", 0.9554, 0.9787, 0.6407], ["N", 0.1522, 0.3183, 0.9571], ["O", 0.6273, 0.5009, 0.6834], ["O", 0.2027, 0.1466, 0.8464], ["O", 0.7825, 0.842, 0.7921], ["O", 0.2333, 0.1393, 0.7439], ["O", 0.3432, 0.1801, 0.9597], ["N", 0.5585, 0.4382, 0.8461], ["O", 0.3074, 0.4399, 0.7712], ["Ga", 0.5427, 0.849, 0.8797], ["O", 0.6387, 0.0076, 0.8546], ["O", 0.5446, 0.6395, 0.7402], ["Ga", 0.9935, 0.8488, 0.6549], ["O", 0.0115, 0.0094, 0.958], ["O", 0.5557, 0.3861, 0.7393], ["O", 0.3354, 0.1742, 0.6413], ["N", 0.8846, 0.6227, 0.8072], ["O", 0.7182, 0.6289, 0.9015], ["O", 0.3621, 0.8012, 0.8606], ["O", 0.5883, 0.1137, 0.9073], ["Ga", 0.1058, 0.9648, 0.7602], ["Sc", 0.4667, 0.283, 0.6701], ["Ga", 0.6448, 0.153, 0.6566], ["O", 0.3466, 0.6869, 0.9636], ["Ga", 0.8899, 0.901, 0.709], ["O", 0.3091, 0.4525, 0.8315], ["O", 0.1687, 0.3718, 0.6365], ["O", 0.9414, 0.9676, 0.7461], ["Ga", 0.7831, 0.8089, 0.8785], ["N", 0.8504, 0.4584, 0.7029], ["O", 0.1288, 0.8117, 0.6398], ["Ga", 0.5133, 0.3416, 0.9474], ["O", 0.9544, 0.0791, 0.6947], ["O", 0.8343, 0.1739, 0.9594], ["N", 0.5319, 0.5047, 0.9596], ["Sc", 0.1385, 0.2287, 0.7133], ["Sc", 0.3174, 0.4837, 0.6672], ["Sc", 0.7374, 0.3779, 0.7463], ["N", 0.8328, 0.1841, 0.6418], ["Ga", 0.7726, 0.6772, 0.7834], ["Ga", 0.1818, 0.1808, 0.943], ["Ga", 0.041, 0.656, 0.7806], ["Ga", 0.1821, 0.6609, 0.9491], ["Sc", 0.162, 0.5173, 0.8315], ["O", 0.0923, 0.6583, 0.9163], ["O", 0.506, 0.983, 0.6395], ["O", 0.0899, 0.5679, 0.8659], ["Sc", 0.1157, 0.9937, 0.8787], ["O", 0.819, 0.6691, 0.6422], ["O", 0.527, 0.1475, 0.7536], ["O", 0.9967, 0.8263, 0.6941], ["O", 0.5181, 0.3212, 0.9087], ["O", 0.6488, 0.2969, 0.9607], ["Ga", 0.2478, 0.319, 0.8017], ["N", 0.7528, 0.3709, 0.864], ["O", 0.9883, 0.5209, 0.7519], ["Sc", 0.97, 0.6572, 0.7191], ["O", 0.2225, 0.1478, 0.9074], ["N", 0.9309, 0.8905, 0.8506], ["O", 0.1839, 0.6868, 0.8061], ["O", 0.4226, 0.8846, 0.7094], ["Ga", 0.9957, 0.7863, 0.8288], ["Ga", 0.0036, 0.333, 0.9429], ["Ga", 0.7245, 0.4409, 0.8253], ["O", 0.5504, 0.1718, 0.6894], ["Ga", 0.8424, 0.0338, 0.6607], ["Ga", 0.0018, 0.3426, 0.6516], ["N", 0.6818, 0.8205, 0.9567]]}, "structure_after_r2scan": {"lattice_angstrom": [[9.567, 5.524, 0.0], [-9.567, 5.524, 0.0], [0.0, 0.0, 46.7]], "sites_fractional": [["Ga", 0.9947, 0.5037, 0.5993], ["Ga", 0.1605, 0.8365, 0.5998], ["Ga", 0.9898, 0.0029, 0.6019], ["Ga", 0.1649, 0.3358, 0.5983], ["Ga", 0.3275, 0.6679, 0.601], ["Ga", 0.3284, 0.1687, 0.6031], ["Ga", 0.4933, 0.5005, 0.6013], ["Ga", 0.6611, 0.8326, 0.6005], ["Ga", 0.494, 0.9976, 0.6001], ["Ga", 0.6564, 0.3309, 0.6018], ["Ga", 0.8278, 0.6692, 0.6005], ["Ga", 0.8267, 0.1694, 0.6006], ["N", 0.1623, 0.6693, 0.5871], ["N", 0.3284, 0.001, 0.5877], ["N", 0.1609, 0.1661, 0.5874], ["N", 0.3313, 0.5051, 0.5865], ["N", 0.4939, 0.8309, 0.5868], ["N", 0.4935, 0.3355, 0.5871], ["N", 0.6618, 0.6665, 0.5873], ["N", 0.8239, 0.0017, 0.5867], ["N", 0.6597, 0.1664, 0.5867], ["N", 0.8273, 0.5016, 0.5876], ["N", 0.994, 0.8355, 0.5871], ["N", 0.9949, 0.3366, 0.5866], ["Ga", 0.1666, 0.6671, 0.5451], ["Ga", 0.3331, 0.0009, 0.5456], ["Ga", 0.1663, 0.1659, 0.5457], ["Ga", 0.334, 0.5012, 0.545], ["Ga", 0.4995, 0.8331, 0.5452], ["Ga", 0.499, 0.3335, 0.5458], ["Ga", 0.6658, 0.6664, 0.5454], ["Ga", 0.8323, 0.0003, 0.5453], ["Ga", 0.666, 0.1668, 0.5453], ["Ga", 0.8318, 0.4999, 0.5455], ["Ga", 0.999, 0.8338, 0.5453], ["Ga", 0.999, 0.3333, 0.5449], ["N", 0.0, 0.5, 0.5315], ["N", 0.1667, 0.8333, 0.5315], ["N", 0.0, 0.0, 0.5315], ["N", 0.1667, 0.3333, 0.5315], ["N", 0.3333, 0.6667, 0.5315], ["N", 0.3333, 0.1667, 0.5315], ["N", 0.5, 0.5, 0.5315], ["N", 0.6667, 0.8333, 0.5315], ["N", 0.5, 0.0, 0.5315], ["N", 0.6667, 0.3333, 0.5315], ["N", 0.8333, 0.6667, 0.5315], ["N", 0.8333, 0.1667, 0.5315], ["Ga", 0.0, 0.5, 0.4896], ["Ga", 0.1667, 0.8333, 0.4896], ["Ga", 0.0, 0.0, 0.4896], ["Ga", 0.1667, 0.3333, 0.4896], ["Ga", 0.3333, 0.6667, 0.4896], ["Ga", 0.3333, 0.1667, 0.4896], ["Ga", 0.5, 0.5, 0.4896], ["Ga", 0.6667, 0.8333, 0.4896], ["Ga", 0.5, 0.0, 0.4896], ["Ga", 0.6667, 0.3333, 0.4896], ["Ga", 0.8333, 0.6667, 0.4896], ["Ga", 0.8333, 0.1667, 0.4896], ["N", 0.1667, 0.6667, 0.4759], ["N", 0.3333, 1.0, 0.4759], ["N", 0.1667, 0.1667, 0.4759], ["N", 0.3333, 0.5, 0.4759], ["N", 0.5, 0.8333, 0.4759], ["N", 0.5, 0.3333, 0.4759], ["N", 0.6667, 0.6667, 0.4759], ["N", 0.8333, 1.0, 0.4759], ["N", 0.6667, 0.1667, 0.4759], ["N", 0.8333, 0.5, 0.4759], ["N", 0.0, 0.8333, 0.4759], ["N", 1.0, 0.3333, 0.4759], ["Ga", 0.1667, 0.6667, 0.434], ["Ga", 0.3333, 1.0, 0.434], ["Ga", 0.1667, 0.1667, 0.434], ["Ga", 0.3333, 0.5, 0.434], ["Ga", 0.5, 0.8333, 0.434], ["Ga", 0.5, 0.3333, 0.434], ["Ga", 0.6667, 0.6667, 0.434], ["Ga", 0.8333, 1.0, 0.434], ["Ga", 0.6667, 0.1667, 0.434], ["Ga", 0.8333, 0.5, 0.434], ["Ga", 0.0, 0.8333, 0.434], ["Ga", 1.0, 0.3333, 0.434], ["N", 0.0, 0.5, 0.4203], ["N", 0.1667, 0.8333, 0.4203], ["N", 0.0, 0.0, 0.4203], ["N", 0.1667, 0.3333, 0.4203], ["N", 0.3333, 0.6667, 0.4203], ["N", 0.3333, 0.1667, 0.4203], ["N", 0.5, 0.5, 0.4203], ["N", 0.6667, 0.8333, 0.4203], ["N", 0.5, 0.0, 0.4203], ["N", 0.6667, 0.3333, 0.4203], ["N", 0.8333, 0.6667, 0.4203], ["N", 0.8333, 0.1667, 0.4203], ["Ga", 0.0, 0.5, 0.3783], ["Ga", 0.1667, 0.8333, 0.3783], ["Ga", 0.0, 0.0, 0.3783], ["Ga", 0.1667, 0.3333, 0.3783], ["Ga", 0.3333, 0.6667, 0.3783], ["Ga", 0.3333, 0.1667, 0.3783], ["Ga", 0.5, 0.5, 0.3783], ["Ga", 0.6667, 0.8333, 0.3783], ["Ga", 0.5, 0.0, 0.3783], ["Ga", 0.6667, 0.3333, 0.3783], ["Ga", 0.8333, 0.6667, 0.3783], ["Ga", 0.8333, 0.1667, 0.3783], ["N", 0.1667, 0.6667, 0.3646], ["N", 0.3333, 1.0, 0.3646], ["N", 0.1667, 0.1667, 0.3646], ["N", 0.3333, 0.5, 0.3646], ["N", 0.5, 0.8333, 0.3646], ["N", 0.5, 0.3333, 0.3646], ["N", 0.6667, 0.6667, 0.3646], ["N", 0.8333, 1.0, 0.3646], ["N", 0.6667, 0.1667, 0.3646], ["N", 0.8333, 0.5, 0.3646], ["N", 0.0, 0.8333, 0.3646], ["N", 1.0, 0.3333, 0.3646], ["H", 0.3333, 1.0, 0.3428], ["H", 0.1667, 0.1667, 0.3428], ["H", 0.3333, 0.5, 0.3428], ["H", 0.5, 0.8333, 0.3428], ["H", 0.6667, 0.6667, 0.3428], ["H", 0.6667, 0.1667, 0.3428], ["H", 0.8333, 0.5, 0.3428], ["H", 0.0, 0.8333, 0.3428], ["H", 1.0, 0.3333, 0.3428], ["Ga", 0.0058, 0.497, 0.0021], ["Ga", 0.1719, 0.8322, 0.0023], ["Ga", 0.0054, 0.0013, 0.9991], ["Ga", 0.1702, 0.3328, 0.9971], ["Ga", 0.3397, 0.6646, 0.003], ["Ga", 0.339, 0.1658, 0.0007], ["Ga", 0.5075, 0.5019, 0.999], ["Ga", 0.6764, 0.8298, 0.9987], ["Ga", 0.5077, 0.9968, 0.0004], ["Ga", 0.6702, 0.3294, 0.0007], ["Ga", 0.8404, 0.6671, 0.9988], ["Ga", 0.8376, 0.1659, 0.0004], ["N", 0.1714, 0.665, 0.0153], ["N", 0.3413, 0.9998, 0.0134], ["N", 0.1716, 0.166, 0.0131], ["N", 0.3371, 0.4957, 0.0135], ["N", 0.5098, 0.8319, 0.0141], ["N", 0.5048, 0.3322, 0.0139], ["N", 0.6751, 0.6665, 0.014], ["N", 0.8384, 0.9994, 0.0129], ["N", 0.6715, 0.1647, 0.0143], ["N", 0.8374, 0.4989, 0.0128], ["N", 0.0045, 0.8348, 0.0135], ["N", 0.0039, 0.3296, 0.0143], ["Ga", 0.1672, 0.6663, 0.0565], ["Ga", 0.3349, 0.0007, 0.0556], ["Ga", 0.167, 0.167, 0.055], ["Ga", 0.3334, 0.4981, 0.0552], ["Ga", 0.5021, 0.8336, 0.0557], ["Ga", 0.5005, 0.3337, 0.0555], ["Ga", 0.6676, 0.6667, 0.0553], ["Ga", 0.8337, 0.9996, 0.0551], ["Ga", 0.6674, 0.1666, 0.0558], ["Ga", 0.8335, 0.5004, 0.0553], ["Ga", 0.9997, 0.8337, 0.0554], ["Ga", 0.0009, 0.3324, 0.0556], ["N", 0.0, 0.5, 0.0693], ["N", 0.1667, 0.8333, 0.0693], ["N", 0.0, 0.0, 0.0693], ["N", 0.1667, 0.3333, 0.0693], ["N", 0.3333, 0.6667, 0.0693], ["N", 0.3333, 0.1667, 0.0693], ["N", 0.5, 0.5, 0.0693], ["N", 0.6667, 0.8333, 0.0693], ["N", 0.5, 0.0, 0.0693], ["N", 0.6667, 0.3333, 0.0693], ["N", 0.8333, 0.6667, 0.0693], ["N", 0.8333, 0.1667, 0.0693], ["Ga", 0.0, 0.5, 0.1112], ["Ga", 0.1667, 0.8333, 0.1112], ["Ga", 0.0, 0.0, 0.1112], ["Ga", 0.1667, 0.3333, 0.1112], ["Ga", 0.3333, 0.6667, 0.1112], ["Ga", 0.3333, 0.1667, 0.1112], ["Ga", 0.5, 0.5, 0.1112], ["Ga", 0.6667, 0.8333, 0.1112], ["Ga", 0.5, 0.0, 0.1112], ["Ga", 0.6667, 0.3333, 0.1112], ["Ga", 0.8333, 0.6667, 0.1112], ["Ga", 0.8333, 0.1667, 0.1112], ["N", 0.1667, 0.6667, 0.1249], ["N", 0.3333, 1.0, 0.1249], ["N", 0.1667, 0.1667, 0.1249], ["N", 0.3333, 0.5, 0.1249], ["N", 0.5, 0.8333, 0.1249], ["N", 0.5, 0.3333, 0.1249], ["N", 0.6667, 0.6667, 0.1249], ["N", 0.8333, 1.0, 0.1249], ["N", 0.6667, 0.1667, 0.1249], ["N", 0.8333, 0.5, 0.1249], ["N", 0.0, 0.8333, 0.1249], ["N", 1.0, 0.3333, 0.1249], ["Ga", 0.1667, 0.6667, 0.1668], ["Ga", 0.3333, 1.0, 0.1668], ["Ga", 0.1667, 0.1667, 0.1668], ["Ga", 0.3333, 0.5, 0.1668], ["Ga", 0.5, 0.8333, 0.1668], ["Ga", 0.5, 0.3333, 0.1668], ["Ga", 0.6667, 0.6667, 0.1668], ["Ga", 0.8333, 1.0, 0.1668], ["Ga", 0.6667, 0.1667, 0.1668], ["Ga", 0.8333, 0.5, 0.1668], ["Ga", 0.0, 0.8333, 0.1668], ["Ga", 1.0, 0.3333, 0.1668], ["N", 0.0, 0.5, 0.1805], ["N", 0.1667, 0.8333, 0.1805], ["N", 0.0, 0.0, 0.1805], ["N", 0.1667, 0.3333, 0.1805], ["N", 0.3333, 0.6667, 0.1805], ["N", 0.3333, 0.1667, 0.1805], ["N", 0.5, 0.5, 0.1805], ["N", 0.6667, 0.8333, 0.1805], ["N", 0.5, 0.0, 0.1805], ["N", 0.6667, 0.3333, 0.1805], ["N", 0.8333, 0.6667, 0.1805], ["N", 0.8333, 0.1667, 0.1805], ["Ga", 0.0, 0.5, 0.2225], ["Ga", 0.1667, 0.8333, 0.2225], ["Ga", 0.0, 0.0, 0.2225], ["Ga", 0.1667, 0.3333, 0.2225], ["Ga", 0.3333, 0.6667, 0.2225], ["Ga", 0.3333, 0.1667, 0.2225], ["Ga", 0.5, 0.5, 0.2225], ["Ga", 0.6667, 0.8333, 0.2225], ["Ga", 0.5, 0.0, 0.2225], ["Ga", 0.6667, 0.3333, 0.2225], ["Ga", 0.8333, 0.6667, 0.2225], ["Ga", 0.8333, 0.1667, 0.2225], ["N", 0.1667, 0.6667, 0.2362], ["N", 0.3333, 1.0, 0.2362], ["N", 0.1667, 0.1667, 0.2362], ["N", 0.3333, 0.5, 0.2362], ["N", 0.5, 0.8333, 0.2362], ["N", 0.5, 0.3333, 0.2362], ["N", 0.6667, 0.6667, 0.2362], ["N", 0.8333, 1.0, 0.2362], ["N", 0.6667, 0.1667, 0.2362], ["N", 0.8333, 0.5, 0.2362], ["N", 0.0, 0.8333, 0.2362], ["N", 1.0, 0.3333, 0.2362], ["H", 0.3333, 1.0, 0.258], ["H", 0.1667, 0.1667, 0.258], ["H", 0.3333, 0.5, 0.258], ["H", 0.5, 0.8333, 0.258], ["H", 0.6667, 0.6667, 0.258], ["H", 0.6667, 0.1667, 0.258], ["H", 0.8333, 0.5, 0.258], ["H", 0.0, 0.8333, 0.258], ["H", 1.0, 0.3333, 0.258], ["N", 0.4377, 0.1147, 0.8598], ["O", 0.7938, 0.6215, 0.746], ["Ga", 0.5173, 0.8221, 0.9453], ["O", 0.0755, 0.3325, 0.7383], ["Ga", 0.6053, 0.1275, 0.7876], ["Ga", 0.2539, 0.7897, 0.7284], ["O", 0.6999, 0.3225, 0.7945], ["O", 0.4836, 0.5152, 0.6413], ["O", 0.9494, 0.8838, 0.909], ["O", 0.9163, 0.3134, 0.9095], ["Ga", 0.159, 0.6807, 0.658], ["Ga", 0.5122, 0.581, 0.8332], ["Ga", 0.9534, 0.3721, 0.7162], ["O", 0.6702, 0.9994, 0.6808], ["O", 0.8562, 0.6857, 0.9588], ["Ga", 0.7862, 0.9667, 0.7665], ["O", 0.0659, 0.4197, 0.7944], ["Ga", 0.0387, 0.0394, 0.8243], ["Ga", 0.6304, 0.1652, 0.8682], ["Ga", 0.4014, 0.2447, 0.8397], ["N", 0.7563, 0.0834, 0.7944], ["Ga", 0.6417, 0.4483, 0.883], ["O", 0.3689, 0.2417, 0.7984], ["Ga", 0.3605, 0.7764, 0.7887], ["Ga", 0.4794, 0.6009, 0.7766], ["Ga", 0.9323, 0.3942, 0.8747], ["O", 0.4356, 0.7851, 0.9113], ["Ga", 0.1708, 0.4883, 0.7604], ["N", 0.3129, 0.6825, 0.7515], ["N", 0.1182, 0.8047, 0.7514], ["N", 0.458, 0.9615, 0.805], ["O", 0.5935, 0.5506, 0.7962], ["Sc", 0.0329, 0.7906, 0.9329], ["Ga", 0.6823, 0.6465, 0.9419], ["O", 0.0354, 0.4964, 0.963], ["O", 0.4539, 0.6818, 0.6864], ["O", 0.2191, 0.9108, 0.9031], ["O", 0.7864, 0.2332, 0.7341], ["Ga", 0.928, 0.2422, 0.8072], ["O", 0.7393, 0.9209, 0.9011], ["O", 0.0845, 0.934, 0.8], ["O", 0.1689, 0.8111, 0.9635], ["O", 0.1444, 0.6849, 0.6965], ["Ga", 0.6755, 0.1593, 0.9423], ["O", 0.6025, 0.73, 0.8605], ["O", 0.6381, 0.8078, 0.6404], ["Ga", 0.4865, 0.7582, 0.7245], ["Ga", 0.8456, 0.9411, 0.934], ["Ga", 0.5096, 0.8418, 0.6622], ["O", 0.3154, 0.685, 0.6418], ["Sc", 0.7924, 0.4854, 0.6634], ["Sc", 0.3935, 0.1029, 0.9053], ["O", 0.3169, 0.3364, 0.6912], ["Sc", 0.6044, 0.0716, 0.7183], ["Ga", 0.1986, 0.7441, 0.8822], ["Ga", 0.416, 0.2337, 0.7587], ["O", 0.16, 0.8509, 0.8508], ["Ga", 0.6136, 0.9177, 0.8176], ["N", 0.6503, 0.3188, 0.6416], ["Ga", 0.3557, 0.9405, 0.8391], ["O", 0.0856, 0.3867, 0.6871], ["O", 0.722, 0.7563, 0.6972], ["N", 0.4856, 0.7227, 0.8066], ["Ga", 0.6344, 0.565, 0.7212], ["O", 0.059, 0.1792, 0.8008], ["O", 0.9981, 0.5144, 0.6415], ["O", 0.9799, 0.3175, 0.8437], ["O", 0.6397, 0.9222, 0.7416], ["O", 0.5399, 0.9919, 0.9612], ["Ga", 0.6477, 0.6626, 0.6614], ["N", 0.953, 0.9784, 0.6409], ["N", 0.1531, 0.317, 0.9569], ["O", 0.6276, 0.5016, 0.6838], ["O", 0.2031, 0.1458, 0.8467], ["O", 0.7836, 0.8415, 0.7923], ["O", 0.233, 0.1386, 0.7442], ["O", 0.3423, 0.1776, 0.96], ["N", 0.5588, 0.4367, 0.8463], ["O", 0.3084, 0.4371, 0.7712], ["Ga", 0.5426, 0.8458, 0.8794], ["O", 0.6391, 0.0056, 0.8548], ["O", 0.5396, 0.6361, 0.7399], ["Ga", 0.9919, 0.8495, 0.6555], ["O", 0.0115, 0.0082, 0.9582], ["O", 0.5551, 0.3846, 0.7394], ["O", 0.3358, 0.1761, 0.6413], ["N", 0.8845, 0.6217, 0.8075], ["O", 0.7196, 0.6262, 0.9018], ["O", 0.362, 0.7983, 0.8606], ["O", 0.59, 0.1126, 0.9076], ["Ga", 0.1049, 0.9637, 0.7605], ["Sc", 0.4661, 0.2846, 0.6705], ["Ga", 0.6453, 0.1544, 0.6569], ["O", 0.3489, 0.6863, 0.9635], ["Ga", 0.887, 0.9031, 0.7094], ["O", 0.3096, 0.4523, 0.8313], ["O", 0.1687, 0.3736, 0.6365], ["O", 0.9412, 0.9672, 0.7464], ["Ga", 0.7845, 0.8069, 0.8784], ["N", 0.8537, 0.461, 0.7025], ["O", 0.1272, 0.8125, 0.64], ["Ga", 0.5116, 0.3389, 0.9473], ["O", 0.9561, 0.0829, 0.6952], ["O", 0.8356, 0.1773, 0.9597], ["N", 0.5311, 0.5022, 0.9596], ["Sc", 0.1413, 0.2293, 0.714], ["Sc", 0.3159, 0.4843, 0.6675], ["Sc", 0.7381, 0.3788, 0.7468], ["N", 0.8349, 0.1876, 0.642], ["Ga", 0.7727, 0.6762, 0.7839], ["Ga", 0.1816, 0.178, 0.943], ["Ga", 0.0401, 0.6534, 0.7808], ["Ga", 0.1855, 0.6601, 0.9485], ["Sc", 0.1622, 0.5169, 0.8313], ["O", 0.0943, 0.6564, 0.9159], ["O", 0.5069, 0.9844, 0.6394], ["O", 0.085, 0.5677, 0.8649], ["Sc", 0.1172, 0.9932, 0.8789], ["O", 0.8179, 0.6698, 0.6421], ["O", 0.5268, 0.1461, 0.7538], ["O", 0.9933, 0.8278, 0.6945], ["O", 0.5176, 0.3186, 0.9087], ["O", 0.6465, 0.2939, 0.9609], ["Ga", 0.2491, 0.3174, 0.8019], ["N", 0.7524, 0.3679, 0.8639], ["O", 0.9819, 0.5187, 0.7521], ["Sc", 0.9682, 0.659, 0.7195], ["O", 0.2246, 0.1464, 0.9077], ["N", 0.9324, 0.8901, 0.8508], ["O", 0.184, 0.6859, 0.8062], ["O", 0.4221, 0.8861, 0.7102], ["Ga", 0.9977, 0.7862, 0.8287], ["Ga", 0.0047, 0.3327, 0.9428], ["Ga", 0.7245, 0.44, 0.8254], ["O", 0.5521, 0.1744, 0.6896], ["Ga", 0.8453, 0.0387, 0.6612], ["Ga", 0.0033, 0.3466, 0.6521], ["N", 0.6828, 0.818, 0.9567]]}, "definitions": "The barrier for holes is the channel's valence edge less the insulator's, and that for electrons is the insulator's conduction edge less the channel's. By our own rule, the glass's valence edge passes over one filled level for every 20 anions, which in oxides usually puts it 0.2 to 0.7 eV under the highest, and with nitrogen can put it further. Its conduction edge passes over up to as many empty levels that are spread over fewer than ten atoms.", "run_times": ["r²SCAN and HSE06 on the channel's crystal (4 atoms): 11 s on 16 vCPUs (Intel Xeon).", "melt, quench and vibrations of the glass with PET-MAD, 6 runs (123 atoms): 2,432 to 2,554 s each on 4 vCPUs (AMD EPYC).", "r²SCAN relaxation of the glass in the DFT code, 6 runs (123 atoms): 121 to 533 s each on 16 vCPUs (AMD EPYC, Intel Xeon).", "levels of the glass in the DFT code, once with HSE06 and twice with dielectric-dependent PBE0, 6 runs (123 atoms): 465 to 998 s each on 16 vCPUs (AMD EPYC, Intel Xeon).", "melt and quench of the insulator on the channel with PET-MAD, 10 runs (306 atoms): 738 to 1,969 s each on 16 vCPUs (AMD EPYC, Intel Xeon).", "r²SCAN relaxation of the stack in the DFT code, 10 runs (396 atoms): 461 to 1,216 s each on 16 vCPUs (AMD EPYC, Intel Xeon)."]}